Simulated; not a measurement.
{"formula": "Cu2ZnSiTeSe3", "space_group": "Cm", "property": "dielectric response", "method": {"name": "r²SCAN perturbation theory, at 0 K", "program": "dft"}, "notes": ["In our tests on crystals that have gaps under 1.5 eV and no Pb or Bi, the electronic permittivity was up to 40% off.", "Our six compounds of Cu had electronic permittivities 15 to 38% too high.", "The indices and the reflectance, at normal incidence, hold well below the gap and above the vibrations, and the polarisability is by Clausius and Mossotti's relation. A single permittivity is a mean over directions, and the single index and the reflectance follow from the mean electronic permittivity. The principal indices are listed lowest first, and the birefringence is their spread.", "Tensors have x along a and y in the plane of a and b, and a Born tensor is that of the atom at its site's listed position, with a row for each direction of the field. An element's sites are numbered in the structure's order.", "The listed frequencies are harmonic, at Γ and transverse, with each degenerate set given once. Stability away from Γ wasn't calculated.", "The static permittivity is for a cell that keeps its shape, so it leaves out any part from a piezoelectric strain.", "The values leave out spin–orbit coupling.", "The remaining notes are on the crystal's structure and ground state.", "r²SCAN puts Cu's and Ag's filled d levels too high, so such a compound's gap is typically 0.6 to 1.1 eV too narrow, and can close."], "caution": "Some of these results are doubtful; see the notes after them.", "values": {"static_permittivity": 11.4, "electronic_permittivity": 9.1, "ionic_permittivity": 2.3, "refractive_index": 3.02, "principal_refractive_indices": [2.962, 2.995, 3.089], "birefringence": 0.127, "reflectance_below_the_gap": 0.252, "electronic_polarisability_Å3_per_formula_unit": 31.2, "static_permittivity_tensor": [[11.4, 0, 0], [0, 11.9, 0], [0, 0, 10.9]], "electronic_permittivity_tensor": [[8.97, 0, 0.01], [0, 8.78, 0], [0.01, 0, 9.54]], "born_charges_e": [{"site": "Cu", "mean": 0.84, "tensor": [[0.87, 0.14, -0.01], [-0.16, 0.83, 0.09], [0.04, 0.01, 0.82]]}, {"site": "Zn", "mean": 2.22, "tensor": [[2.48, 0, -0.02], [0, 2.57, 0], [-0.04, 0, 1.61]]}, {"site": "Si", "mean": 2.58, "tensor": [[2.55, 0, -0.03], [0, 2.67, 0], [0.04, 0, 2.51]]}, {"site": "Te", "mean": -1.18, "tensor": [[-1.94, 0, 0.04], [0, -0.55, 0], [-0.09, 0, -1.07]]}, {"site": "Se1", "mean": -1.77, "tensor": [[-2.56, 0, 0.21], [0, -1.07, 0], [0.28, 0, -1.68]]}, {"site": "Se2", "mean": -1.76, "tensor": [[-1.14, -0.09, -0.09], [-0.04, -2.64, -0.16], [-0.13, -0.23, -1.51]]}], "infrared_active_frequencies_cm-1": [62, 62, 73, 94, 98, 100, 152, 156, 162, 168, 169, 183, 188, 190, 191, 197, 208, 210, 357, 360, 390], "permittivity_that_each_adds": [0.05, 0.06, 0.0, 0.02, 0.02, 0.05, 0.11, 0.45, 0.22, 0.0, 0.04, 0.01, 0.22, 0.27, 0.01, 0.02, 0.1, 0.01, 0.25, 0.21, 0.19], "other_optical_frequencies_cm-1": [], "highest_polar_longitudinal_frequency_cm-1": 401}, "structure": {"cell": {"a": 8.013, "b": 7.932, "c": 6.888, "beta": 124.97}, "sites": [["Cu", "4b", 0, 0.2351, 0], ["Zn", "2a", 0.4957, 0, 0.4789], ["Si", "2a", 0.9779, 0, 0.4797], ["Te", "2a", 0.3614, 0, 0.7488], ["Se", "2a", 0.873, 0, 0.7303], ["Se", "4b", 0.3649, 0.264, 0.2343]], "relaxed_in": "r²SCAN", "starting_structure": "a calculated one from the Open Quantum Materials Database"}, "ground_state": {"method": "r²SCAN", "program": "dft", "energy_above_hull_meV_per_atom": 30, "magnetic_order": "none"}, "notes_on_the_results": {"notes": ["The k-mesh may be coarse for the vibrations. It wasn't refined further, since a small error in their forces would change the static permittivity by under 4%.", "The least direct gap is only 0.67 eV in r²SCAN, whose gaps are usually too narrow, so the electronic permittivity and the figures that follow from it may be too large. In our tests r²SCAN's ε∞ was 7% above measurement in GaAs, but 29% in Cu₂O, whose band edge has d states.", "Of the 2.30 that the ions add to the mean permittivity, 0.45 comes from the vibration at 156 cm⁻¹ (kinetic energy 38% Zn, 34% Cu and 25% Se), 0.27 from that at 190 cm⁻¹ (53% Se, 23% Zn, 13% Te and 11% Cu) and 0.25 from that at 357 cm⁻¹ (83% Si and 16% Se). The lowest vibration that adds 0.1 or more is at 152 cm⁻¹ (74% Cu and 15% Te), and adds 0.11. The polar vibrations' mean frequency, weighted by what each adds and taken over inverse squares, is 170 cm⁻¹. That leaves out those under 62 cm⁻¹, which together add only 0.05.", "The lowest optical vibration's kinetic energy is 33% Se, 31% Zn and 25% Cu, and the highest one's 84% Si and 14% Se."], "on_the_method": {"known_error": "In our tests against measurements, in r²SCAN, electronic permittivities over 5, in transition metals' compounds, were typically 16% too high (12 crystals), and static ones under 20 in those compounds were 13% off (10, mostly measured at room temperature)."}}, "run_times": {"this_property": ["r²SCAN DFPT Γ-point phonons, permittivity and Born charges with their ground state (8 atoms, 245 k-points, further k-points of its own for the field's response): 2.4 min on 16 vCPUs (AMD EPYC)."]}}